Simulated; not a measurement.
{"formula": "SrCoIrGe2", "space_group": "I-4m2", "property": "orbital make-up of the electronic states", "method": {"name": "r²SCAN, with Löwdin's projections of the states", "program": "our DFT code", "known_error": "In our tests on 61 crystals, our DFT code and VASP agreed within 0.05 eV on a centre and 1 point on a share nine times in ten, but another choice of orbitals often changes a share by 10 to 60% of itself, and typically moves a centre by 0.1 eV, or by 0.3 for an early metal's d and 0.7 for a metal's p."}, "notes": ["Our DFT code projects the states on free atoms' orbitals, made orthogonal by Löwdin's method, and our own script averages over energy, so counts and shares are approximate.", "A shell's centre is the mean energy of the middle 80% of its filled states, over all its element's atoms, and its marks are the means around their 10% and 90% points. Its count includes its share of the bonds, so a formally empty shell has one too.", "Energies are from the Fermi level, and states are counted down to −12 eV, or −17 for Ge 4s and Ge 4p. A shell may have gaps between its marks, so its centre is a mean and needn't be a level. Weight in a distant band can pull a mark far out, and the centre too.", "Densities of states are of both spins, and are converged to about 5%, except beside narrow peaks and in dips. Those at the Fermi level are averaged over about 0.1 eV, so beside a steep edge they take in its tail.", "The rest of the states lies in shells that aren't named, such as most elements' outer s, or in no orbital, as between the atoms. Most metals' empty p shells aren't projected on, so their neighbours' counts and shares take in part of that weight.", "The empty d shell of Sr is projected on for the shares, and not for the counts.", "The d shell of Sr is wide enough to take in part of the neighbours' states, so its weight at the Fermi level can be too high.", "These states are calculated without spin–orbit coupling, which would split Ir 5d.", "The remaining notes are on the crystal's structure and ground state.", "r²SCAN puts the magnetic metals Cr, Fe and Co too low in energy beside many of their compounds, so one that has been made can seem unstable, most of all where that element is among its competing phases."], "caution": "The crystal's structure or ground state is in some doubt; see the notes after the results.", "structure": {"cell": {"a": 4.108, "c": 10.894}, "sites": [["Sr", "2a", 0, 0, 0], ["Co", "2c", 0, 0.5, 0.25], ["Ir", "2d", 0, 0.5, 0.75], ["Ge", "4e", 0, 0, 0.3651]], "relaxed_in": "r²SCAN", "starting_structure": "a calculated one from the Open Quantum Materials Database"}, "values": {"filled_shells": {"Co 3d": {"electrons_per_atom": 8.0, "centre_eV": -1.69, "lower_mark_eV": -3.3, "upper_mark_eV": -0.7}, "Ir 5d": {"electrons_per_atom": 8.2, "centre_eV": -3.31, "lower_mark_eV": -5.5, "upper_mark_eV": -1.3}, "Ge 4s": {"electrons_per_atom": 1.5, "centre_eV": -9.22, "lower_mark_eV": -10.6, "upper_mark_eV": -3.8}, "Ge 4p": {"electrons_per_atom": 3.1, "centre_eV": -3.57, "lower_mark_eV": -5.7, "upper_mark_eV": -1.2}}, "states_at_the_fermi_level_per_eV_per_atom": 0.28, "mean_states_per_eV_per_atom_in_ranges_from_the_fermi_level": {"−1.5 to 0 eV": 0.77, "−0.3 to 0 eV": 0.31, "0 to 0.3 eV": 0.31, "0 to 1.5 eV": 0.55}, "shares_at_the_fermi_level_percent": {"Co 3d": 33, "Ge 4p": 24, "Ir 5d": 17, "Sr 4d": 13, "Ge 4s": 4, "the rest": 9}, "states_at_the_fermi_level_per_eV_per_atom_of_its_element": {"Sr 4d": 0.18, "Co 3d": 0.47, "Ir 5d": 0.24, "Ge 4s": 0.03, "Ge 4p": 0.17}}, "ground_state": {"method": "r²SCAN", "program": "our DFT code", "energy_above_hull_meV_per_atom": 12, "magnetic_order": "antiferromagnetic", "kind_of_order_is_decided_in_this_method": false}, "notes_on_the_results": {"notes": ["Within 1.5 eV of the Fermi level the density of states, per eV and atom and averaged over about 0.1 eV, is highest (1.32) at −1.15 eV. Within 1.5 eV of the Fermi level it is lowest (0.28) at the Fermi level.", "The remaining notes are on the crystal's structure and ground state.", "The magnetic order is undecided, since the lowest states are too close to rank with confidence. Only some starts reach its moments, and DFT often gives such a metal moments that the real one lacks, so this one's may not be real."]}, "run_times": {"this_property": ["Our DFT code, r²SCAN single point with density of states, 2 runs (10 atoms, 405 k-points, 2,601-point k-mesh for the density of states, spin-polarised): 2.1 to 2.3 min each on 16 vCPUs (AMD EPYC).", "Of these, the runs added for the analysis of the shells (methods run: r²SCAN) used 37 vCPU-minutes.", "Of these, the runs added for the analysis of the Fermi level (methods run: r²SCAN) used 34 vCPU-minutes.", "A calculation may also rest on runs that weren't added for it."]}}